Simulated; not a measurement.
{"formula": "BaMnF5", "space_group": "P2_12_12_1", "property": "refractive index and optical absorption", "method": {"name": "r²SCAN+U by independent particles, moved to HSE06's gap, without excitons, local fields, phonons or spin–orbit coupling", "program": "dft", "known_error": "We have no test on magnets, and in our tests on 54 other crystals with direct gaps over 1.2 eV, it missed the refractive index measured below the gap by 3% on average."}, "notes": ["In a magnet one shift for all transitions is crude, and those within an ion's own shell, which colour many such crystals, are missing.", "The onsets share the error of HSE06's gap. In our tests on 44 magnetic insulators of 3d metals, HSE06 missed the measured gap, mostly an edge of absorption, by 0.7 eV on average, and was usually too wide.", "The remaining notes are on the crystal's structure and ground state.", "In our tests on five chlorides and bromides, the gap in r²SCAN with a U was up to 1.5 eV too narrow. We have tested no fluoride, whose gap may be several eV too narrow.", "r²SCAN+U can choose the wrong magnetic order, or give one to a crystal that really has none."], "caution": "The crystal's structure or ground state is in some doubt; see the notes after the results.", "values": {"refractive_index_at_long_wavelengths": 1.58, "electronic_permittivity": 2.5, "refractive_index_at_589_nm": 1.6, "refractive_index_at_589_nm_by_polarisation": {"along a": 1.6, "along b": 1.58, "along c": 1.62}, "birefringence_at_long_wavelengths": 0.031, "birefringence_at_589_nm": 0.038, "abbe_number": 37, "onset_of_direct_absorption_at_1_per_μm_eV": 3.82, "onset_above_band_gap_eV": 0.08, "onset_of_direct_absorption_at_10_per_μm_eV": 3.95, "direct_absorption_at_589_nm_per_μm": 0, "efficiency_of_an_ideal_solar_cell_0.5_μm_thick_by_direct_absorption_percent": 0.3}, "structure": {"cell": {"a": 4.836, "b": 5.82, "c": 14.148}, "sites": [["Ba", "4a", 0.2362, 0.1301, 0.1617], ["Mn", "4a", 0.1568, 0.114, 0.4159], ["F", "4a", -0.0012, 0.8857, 0.4874], ["F", "4a", 0.0533, 0.8755, 0.003], ["F", "4a", 0.1463, 0.615, 0.1651], ["F", "4a", 0.1942, 0.1293, 0.8226], ["F", "4a", 0.2047, 0.6465, 0.8416]], "relaxed_in": "r²SCAN+U (U = 1.7 eV on Mn)", "starting_structure": "a measured one from the Crystallography Open Database"}, "ground_state": {"method": "r²SCAN+U", "program": "dft", "energy_above_hull_meV_per_atom": 0, "magnetic_order": "ferromagnetic", "kind_of_order_is_decided_in_this_method": false}, "notes_on_the_results": {"notes": ["Every transition is moved up by 1.82 eV, which makes the least direct gap 3.75 eV, as in HSE06. That is also its band gap, to within 0.02 eV.", "The transition across r²SCAN+U's least direct gap, at Γ, is weak: its Kane energy 2|p|²/m is 0.02 eV, as a mean over polarisations (0.06 along a, 0.00 along b and 0.00 along c). No transition at that point up to 3.0 eV higher has a mean Kane energy of 1 eV.", "The polarisations' onsets lie close together: their spread, from where one reaches 1 per μm to where all do, is 0.08 eV.", "Up to 11 eV, the mean ε₂, smoothed, has 6 peaks, of which the lowest in energy and the most prominent are 0.70 at 4.0 eV, 0.94 at 7.3 eV, 1.5 at 8.2 eV and 1.6 at 9.0 eV.", "The remaining notes are on the crystal's structure and ground state.", "The magnetic order is undecided, since the lowest states are too close to rank with confidence.", "The gap depends on the order: in r²SCAN+U and on the same k-points, another state, with opposed spins and no net moment, has a gap that is 0.11 eV wider."]}, "run_times": {"this_property": ["HSE06 single point with band energies (28 atoms, 18 k-points, bands at 1 k-point, spin-polarised): 59 s on 16 vCPUs (AMD EPYC).", "r²SCAN+U single point with independent-particle optics, 2 runs (28 atoms, 192 k-points, spin-polarised): 2.8 min (1 k-point for the optics, 80 empty bands) and 49 min (125 empty bands) on 16 vCPUs (AMD EPYC).", "Together these used 14 vCPU-hours."]}}